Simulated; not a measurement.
{"material": "Ho on GaN(000-1)", "family": "contacts to nitride semiconductors", "design": {"semiconductor": "GaN", "face": "(000-1)", "contact": "Ho"}, "name": "Ho on GaN(000-1)", "semiconductor": "GaN", "semiconductor_face": "(000-1)", "contact": "Ho", "contact_structure": "hcp", "contact_space_group": "P6_3/mmc", "spin": "none, so any magnetic order is left out", "terminating_element": null, "segregated_element": null, "method": "Periodic cells of alternating semiconductor and contact, each with two interfaces and its own orientation of the contact, which takes the strain. The learned potential PET-MAD chose each cell's endings and arrangement. Our DFT code then relaxed all but the semiconductor's middle in r²SCAN (PAW, 480 eV). That build's own runs of the bulk crystals set its energies and levels against tables of the crystals' lattices, energies of formation and HSE06 band edges. Those tables and the comparison with measurements were made beforehand, with older builds of our DFT code. A barrier joins r²SCAN's Fermi level to the bulk's HSE06 band edges through the electrostatic potential in that middle, with spin–orbit coupling in the valence edge. It is the named face's, and the interface energy is the mean of that face's and the opposite one's. The interface energy is against the bulk semiconductor and the strained contact, whose strain energy is r²SCAN's, at the chemical potentials given, which are in the middle of any range that is left free, and against the pure element for any added atoms. What any stress in that crystal adds to their difference is taken out. The comparison with measurements doesn't test that strain energy. The interface energy with no reservoir has each cell at the potentials that favour it least, of those that the two crystals allow. A relaxation has settled once its forces are under 0.12 eV/Å and the next step promises under 0.03 eV, or once they are under 0.35 eV/Å and two steps have gained under 0.03 eV.", "check_against_measurements": {"summary": "This method failed its comparison with measurements on such contacts. Against published electron barriers of 13 contacts on GaN and AlN, it was 1.16 eV off (root mean square), though studies of n-type and p-type layers differ by more than that among themselves. Within one study, the difference between two contacts was 1.00 eV off, which is worse than the 0.42 eV of predicting none. AlGaN₂, BN, most compounds and interface energies are unchecked. That comparison came before the search was made to favour stoichiometric faces, and a rerun of most of its cases was still worse than predicting none. The calculated gaps of GaN and AlN are 3.15 and 5.61 eV, against a measured 3.43 (Liu et al., MRS Proceedings) and 6.02 (Physical Review B 82, 075208, 2010). So these values are this method's, and aren't known to be a real contact's.", "properties": {}}, "notes": ["on this polar face the barrier is rough, as the potential's slope in the semiconductor's middle is followed in a straight line to the face", "the 4f electrons of Ho are held in the core, as for a trivalent atom", "every interface is clean and at 0 K; the search lets the outer 3 to 4 Å of each crystal mix, which for a reactive metal can take up most or all of the contact, as that may be only 11 Å thick", "the search is short and can miss the lowest arrangement, and the barriers have no image lowering or band bending", "the k-mesh is shifted to leave out the zone's centre, so states at a band's very edge aren't sampled; a negative barrier means that the Fermi level lies in the band, and its size is rough", "VASP supplied the band edges' small steps from the k-mesh to the true extrema, and the spin–orbit shift", "the learned potential was given Y in place of Ho", "in choosing the cells, any more or less N than a stoichiometric face has was priced at whichever end of the semiconductor's range of chemical potentials favours it least", "the search could add or remove outer atoms, so the element that meets the contact needn't be the one that usually ends this face"], "caution": "Some of these results are doubtful; see the notes after them.", "electron_barrier_eV": 0.16, "hole_barrier_eV": 2.99, "hse06_band_gap_eV": 3.15, "interface_energy_J_per_m2": -2.36, "interface_energy_with_no_reservoir_J_per_m2": -1.77, "values_are": "means over the cells", "cells_without_a_result": 0, "barrier_standard_error_eV": 0.27, "barrier_standard_error_is": "from the 0.27 eV by which such a contact's cells usually scatter", "chemical_potentials_against_the_elements_eV": {"Ga": -0.65, "N": -0.65, "Ho": 0.0}, "cells": [{"contact_face": "(0001)", "contact_strains_percent": [2.1, 2.1], "area_angstrom2": 35.2, "formula": "Ga32Ho18N36", "electron_barrier_eV": 0.16, "hole_barrier_eV": 2.99, "interface_energy_J_per_m2": -2.36, "rough_electron_barrier_at_the_opposite_face_eV": 0.96, "depth_of_the_deepest_atom_whose_bonding_differs_from_the_bulks_angstrom": 5.1, "k_mesh": [6, 6, 1], "largest_force_eV_per_angstrom": 0.064, "relaxation_settled": true, "thickest_mixed_layer_angstrom": 1.7, "contact_atoms": 18, "contact_atoms_over_3.6_angstrom_from_the_semiconductors": 6, "structure_from_the_learned_potential": {"lattice_angstrom": [[6.377, 0.0, 0.0], [3.188, 5.523, 0.0], [2.774, -3.05, 38.168]], "species": ["Ho", "Ho", "Ho", "N", "N", "N", "Ho", "Ho", "Ho", "N", "N", "Ga", "Ga", "Ga", "N", "N", "Ga", "Ga", "Ga", "Ga", "Ga", "N", "N", "N", "N", "Ga", "Ga", "Ga", "Ga", "N", "N", "N", "N", "Ga", "Ga", "Ga", "Ga", "N", "N", "N", "N", "Ga", "Ga", "Ga", "Ga", "N", "N", "N", "N", "Ga", "Ga", "Ga", "Ga", "N", "N", "N", "N", "Ga", "Ga", "Ga", "Ga", "N", "N", "N", "N", "Ga", "Ga", "Ga", "Ga", "N", "N", "N", "N", "Ho", "Ho", "Ho", "N", "Ho", "Ho", "Ho", "Ho", "Ho", "Ho", "Ho", "Ho", "Ho"], "cartesian_positions_angstrom": [[5.203, 6.206, -13.67], [1.996, 4.365, -13.636], [5.178, 2.493, -13.55], [6.241, 4.369, -12.495], [3.099, 6.172, -12.585], [3.03, 2.498, -12.566], [7.194, 6.071, -10.822], [4.121, 4.492, -10.953], [1.029, 2.539, -10.922], [2.084, 4.327, -10.071], [5.098, 6.258, -9.987], [4.802, 1.565, -8.04], [2.444, 4.202, -8.239], [6.011, 3.763, -7.82], [-0.012, 0.204, -7.436], [1.494, 2.793, -7.445], [1.722, 0.906, -8.088], [-0.0, 0.017, -5.499], [1.603, 2.774, -5.491], [3.175, -0.006, -5.534], [4.774, 2.734, -5.577], [4.766, 0.901, -4.866], [6.37, 3.677, -4.871], [1.601, 0.928, -4.88], [3.202, 3.689, -4.892], [4.783, 0.92, -2.917], [6.377, 3.682, -2.917], [1.594, 0.92, -2.917], [3.188, 3.682, -2.917], [0.0, 0.0, -2.277], [1.594, 2.761, -2.277], [3.188, 0.0, -2.277], [4.783, 2.761, -2.277], [0.0, 0.0, -0.32], [1.594, 2.761, -0.32], [3.188, 0.0, -0.32], [4.783, 2.761, -0.32], [4.783, 0.92, 0.32], [6.377, 3.682, 0.32], [1.594, 0.92, 0.32], [3.188, 3.682, 0.32], [4.783, 0.92, 2.277], [6.377, 3.682, 2.277], [1.594, 0.92, 2.277], [3.188, 3.682, 2.277], [0.0, 0.0, 2.917], [1.594, 2.761, 2.917], [3.188, 0.0, 2.917], [4.783, 2.761, 2.917], [-0.002, 0.004, 4.859], [1.594, 2.764, 4.858], [3.191, 0.004, 4.857], [4.784, 2.763, 4.856], [4.781, 0.926, 5.524], [6.376, 3.684, 5.515], [1.594, 0.921, 5.511], [3.19, 3.683, 5.511], [3.199, 3.686, 7.44], [1.597, 0.909, 7.44], [6.368, 3.693, 7.447], [4.776, 0.932, 7.462], [1.596, 2.762, 8.081], [3.187, 5.521, 8.098], [6.373, 5.523, 8.123], [4.783, 2.777, 8.137], [1.592, 2.72, 9.974], [6.343, 0.013, 10.012], [3.214, 0.007, 10.057], [4.794, 2.786, 10.073], [4.789, 0.932, 10.693], [1.579, 0.915, 10.772], [6.402, 3.694, 10.848], [3.184, 3.695, 10.855], [4.642, 4.925, 12.546], [7.99, 3.318, 12.704], [4.821, 1.221, 12.902], [9.042, 5.01, 13.938], [6.928, 1.196, 15.513], [3.647, 3.278, 15.508], [6.969, 4.946, 15.55], [4.764, 4.987, 18.439], [4.777, 1.303, 18.41], [7.968, 3.148, 18.434], [6.902, 1.302, 21.277], [3.718, 3.145, 21.275], [6.902, 4.998, 21.274]]}, "structure_relaxed_in_r2scan": {"lattice_angstrom": [[6.377, 0.0, 0.0], [3.188, 5.523, 0.0], [2.721, -3.257, 37.736]], "species": ["Ho", "Ho", "Ho", "N", "N", "N", "Ho", "Ho", "Ho", "N", "N", "Ga", "Ga", "Ga", "N", "N", "Ga", "Ga", "Ga", "Ga", "Ga", "N", "N", "N", "N", "Ga", "Ga", "Ga", "Ga", "N", "N", "N", "N", "Ga", "Ga", "Ga", "Ga", "N", "N", "N", "N", "Ga", "Ga", "Ga", "Ga", "N", "N", "N", "N", "Ga", "Ga", "Ga", "Ga", "N", "N", "N", "N", "Ga", "Ga", "Ga", "Ga", "N", "N", "N", "N", "Ga", "Ga", "Ga", "Ga", "N", "N", "N", "N", "Ho", "Ho", "Ho", "N", "Ho", "Ho", "Ho", "Ho", "Ho", "Ho", "Ho", "Ho", "Ho"], "cartesian_positions_angstrom": [[5.343, 6.216, -13.602], [2.134, 4.392, -13.541], [5.319, 2.508, -13.435], [6.398, 4.39, -12.41], [3.253, 6.194, -12.439], [3.159, 2.485, -12.465], [7.344, 6.074, -10.781], [4.269, 4.541, -10.902], [1.234, 2.526, -10.893], [2.222, 4.336, -10.056], [5.268, 6.252, -9.927], [4.755, 1.29, -7.874], [2.51, 4.101, -8.237], [5.952, 3.479, -8.026], [0.02, 0.102, -7.394], [1.481, 2.728, -7.47], [1.836, 0.792, -8.016], [0.011, -0.009, -5.472], [1.587, 2.774, -5.515], [3.164, 0.027, -5.572], [4.808, 2.75, -5.593], [4.776, 0.908, -4.859], [6.377, 3.709, -4.874], [1.589, 0.94, -4.852], [3.209, 3.659, -4.884], [4.783, 0.92, -2.917], [6.377, 3.682, -2.917], [1.594, 0.92, -2.917], [3.188, 3.682, -2.917], [0.0, 0.0, -2.277], [1.594, 2.761, -2.277], [3.188, 0.0, -2.277], [4.783, 2.761, -2.277], [0.0, 0.0, -0.32], [1.594, 2.761, -0.32], [3.188, 0.0, -0.32], [4.783, 2.761, -0.32], [4.783, 0.92, 0.32], [6.377, 3.682, 0.32], [1.594, 0.92, 0.32], [3.188, 3.682, 0.32], [4.783, 0.92, 2.277], [6.377, 3.682, 2.277], [1.594, 0.92, 2.277], [3.188, 3.682, 2.277], [0.0, 0.0, 2.917], [1.594, 2.761, 2.917], [3.188, 0.0, 2.917], [4.783, 2.761, 2.917], [0.0, 0.002, 4.868], [1.596, 2.762, 4.867], [3.194, 0.002, 4.867], [4.786, 2.762, 4.865], [4.784, 0.925, 5.516], [6.38, 3.683, 5.511], [1.597, 0.92, 5.506], [3.192, 3.682, 5.506], [3.196, 3.682, 7.452], [1.598, 0.906, 7.452], [6.371, 3.686, 7.46], [4.778, 0.93, 7.471], [1.597, 2.756, 8.079], [3.187, 5.519, 8.084], [6.378, 5.52, 8.104], [4.782, 2.774, 8.121], [1.595, 2.716, 9.997], [6.351, 0.005, 10.026], [3.213, 0.004, 10.068], [4.793, 2.787, 10.091], [4.791, 0.935, 10.678], [1.583, 0.9, 10.751], [6.404, 3.692, 10.799], [3.177, 3.699, 10.817], [4.669, 4.937, 12.579], [7.976, 3.366, 12.722], [4.845, 1.171, 12.906], [9.116, 4.974, 13.927], [6.915, 1.252, 15.478], [3.624, 3.295, 15.478], [6.919, 4.95, 15.479], [4.752, 5.027, 18.254], [4.764, 1.327, 18.202], [7.94, 3.194, 18.277], [6.9, 1.31, 21.021], [3.723, 3.152, 20.999], [6.884, 4.995, 21.008]]}}], "notes_on_the_results": {"notes": ["in cell 1 the two interfaces together hold much more N than the semiconductor's formula gives, as the search could add and remove atoms; a real contact with less N to draw on could have another barrier", "a thin film of so reactive a metal may not keep the strain whose energy is taken out of the interface energy, and that strain energy is worth about 0.03 J/m², or 1% of the interface energy", "at electron barriers under 0.29 eV the Fermi level is inside r²SCAN's own conduction band, whose electrons may hold the barrier up", "in its cell the two crystals have mixed, so the interface isn't abrupt: the barrier there is that of the mixed layer found, and not of the contact's own crystal and face, and the interface energy includes the heat of that reaction, as far as this thin cell and short search let it go", "the search could add or remove atoms at the chemical potentials given, as if from a reservoir, and the interface energy includes what that gained; had the two crystals been their only source, with pure elements left over, the same cells would give −1.77 J/m², or less if those elements reacted in turn", "the bulk lattices, and any relaxation that isn't's, with its printed forces, are from older builds, which hold a lanthanide's 4f shell in the core by other PAW files: pslibrary's, with an added f projector"]}, "run_times": ["structure search with the learned potential PET-MAD (86 atoms): 351 s on 16 vCPUs (AMD EPYC).", "r²SCAN relaxation in our DFT code (86 atoms): 269 s on 16 vCPUs (AMD EPYC).", "r²SCAN single point of a contact's cell in our DFT code (86 atoms): 97 s on 16 vCPUs (AMD EPYC).", "r²SCAN single point of the bulk semiconductor in our DFT code (4 atoms): 3 s on 16 vCPUs (AMD EPYC).", "r²SCAN single points of the bulk references in our DFT code, 2 runs (2 to 4 atoms): 4 to 9 s each on 8 vCPUs (AMD EPYC, Intel Xeon).", "r²SCAN single points of the bulk references in our DFT code, 2 runs (2 to 4 atoms): 5 to 7 s each on 16 vCPUs (AMD EPYC).", "r²SCAN relaxation of the bulk contact, strained and unstrained, in our DFT code (2 atoms): 26 s on 4 vCPUs (Intel Xeon)."]}